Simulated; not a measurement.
{"formula": "CaSnBi2", "space_group": "P4/mmm", "property": "relaxed structure and formation energy", "method": {"name": "r²SCAN+rVV10", "program": "dft"}, "notes": ["A learned potential took the relaxation's first steps, and DFT finished it. No distortion of lower symmetry was looked for, except any that an order of spins or orbitals brings, so the crystal may be unstable against one.", "The values with spin–orbit coupling rest on a further run, with no atom moved. All the others leave it out.", "The hull is built from a list of measured and predicted phases of these elements, in the same method. Most of those were relaxed by a learned potential and then loosely by DFT, which in a few left the potential's cell as it was.", "Without spin–orbit coupling, which lowers free atoms of Tl, Pb, Bi and Po, the cohesive energy is too high.", "The states at the Fermi level are averaged over about 0.1 eV.", "The formation energy is relative to fcc Ca, grey Sn and rhombohedral Bi.", "Our list of phases has no other structure of this formula, so none was compared."], "values": {"formation_energy_eV_per_atom": -0.359, "energy_above_hull_meV_per_atom": 122, "cohesive_energy_eV_per_atom": 3.05, "band_gap_eV": 0.0, "states_at_fermi_level_per_eV_per_atom": 0.42, "unenhanced_sommerfeld_coefficient_mJ_per_K2_per_mol_of_atoms": 0.99, "density_g_per_cm3": 8.03, "volume_Å3_per_atom": 29.8, "magnetic_order": "none", "formation_energy_with_spin_orbit_eV_per_atom": -0.363, "band_gap_with_spin_orbit_eV": 0.0, "states_at_fermi_level_with_spin_orbit_per_eV_per_atom": 0.37, "dimensions_of_bonding": 3, "is_polar": false, "nearest_neighbours_Å": {"Bi–Bi": 3.22, "Ca–Sn": 3.28}, "neighbours": {"Ca": "2 Sn at 3.28 Å and 8 Bi at 3.42 Å", "Sn": "2 Ca at 3.28 Å and 8 Bi at 3.45 Å", "Bi": "2 Bi at 3.22 and 3.34 Å, 4 Ca at 3.42 Å and 4 Sn at 3.45 Å"}, "lowest_mixture_of_other_formulas": [{"formula": "CaBi2", "space_group": "Cmcm", "share_of_atoms": 0.75, "formation_energy_eV_per_atom": -0.641, "structure_is_from": "the Materials Project"}, {"formula": "Sn", "share_of_atoms": 0.25}], "energy_above_that_mixture_meV_per_atom": 122}, "structure": {"cell": {"a": 4.262, "c": 6.565}, "sites": [["Ca", "1a", 0, 0, 0], ["Sn", "1b", 0, 0, 0.5], ["Bi", "2h", 0.5, 0.5, 0.2456]], "relaxed_in": "r²SCAN+rVV10", "before_relaxation": {"source": "a calculated one from the Alexandria database", "space_group": "P4/mmm", "cell": {"a": 4.3, "c": 6.657}, "sites": [["Ca", "1a", 0, 0, 0], ["Sn", "1b", 0, 0, 0.5], ["Bi", "2h", 0.5, 0.5, 0.2447]]}}, "notes_on_the_results": {"notes": ["No moments survive from a start with parallel spins."], "on_the_method": {"known_error": "On compounds with a large volume per atom in our tests, it missed measured formation enthalpies by 0.06 eV per atom and volumes by 1.7% on average. Its competing phases and elements may have used any of our builds. Put on one zero, their energies agreed within 0.13 meV per atom in nine of ten, but about one magnetic run in fifty ended in another state."}}, "run_times": {"relaxation_and_ground_state": ["The learned potential PET-MAD, first guess at the structure, which DFT may not use (4 atoms): 16 s on 4 vCPUs (AMD EPYC).", "r²SCAN+rVV10 single point, 3 runs (4 atoms): from 7 s (256 k-points, light settings) to 13 s (256 k-points, spin-polarised, light settings) on 4 vCPUs (Intel Xeon), summing to 28 s.", "r²SCAN+rVV10 relaxation (4 atoms, 288 k-points, 6 steps): 21 s on 4 vCPUs (Intel Xeon).", "r²SCAN+rVV10 relaxation (4 atoms, 1,694 k-points, 4 steps): 15 s on 16 vCPUs (Intel Xeon).", "r²SCAN+rVV10 single point with band energies (4 atoms, 384 k-points, bands at 186 k-points): 15 s on 4 vCPUs (Intel Xeon).", "r²SCAN+rVV10 single point with density of states (4 atoms, 1,372 k-points): 30 s on 4 vCPUs (Intel Xeon).", "r²SCAN+rVV10+SOC single point with density of states (4 atoms, 1,372 k-points): 27 s on 16 vCPUs (Intel Xeon).", "Together these used 19 vCPU-minutes."]}}